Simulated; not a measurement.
{"formula": "Ca2AgSbS4", "space_group": "Fmm2", "property": "point defect", "of": {"defect": "S vacancy", "site": ["S", "8d", 0.2283, 0, 0.6943]}, "method": {"name": "r²SCAN supercell at one k-point, searched from several starting structures in PBEsol, corrected for its size, and set against HSE06's band edges", "program": "VASP 6.6.1, with our DFT code for the band edges and the permittivity, and pydefect 0.10.1 for the correction", "known_error": "Seven anion vacancies' levels were 0.6 eV from measured ones on average; formation energies were 0.5 eV off for Schottky and Frenkel pairs, nearly all in halides, and a like calculation of neutral oxygen vacancies was 0.8 eV off."}, "notes": ["Charges from +2 to −2 were calculated, in a supercell of 48 atoms whose images lie 10.6 Å apart. There, at one mean-value k-point, away from Γ, VASP relaxed 14 defect structures with PBEsol, and then, with r²SCAN, the best at each charge that the defect held. A relaxation stops, often at its first step in the second functional, once it is predicted to gain under 4 meV more in the first or 8 meV in the second, and that gain is counted. One that runs out of steps may have up to 50 meV left. The size correction (after Kumagai and Oba) uses a static permittivity taken as 14 to over 200 by axis. In our DFT code's perturbation theory with r²SCAN a polar vibration is too near zero in frequency to fix the permittivity, and that vibration is taken as real and very soft. Of two sites it is on the one that is lowest at a charge of +2, by 0.11 eV in PBEsol. Its other charges were started only there, and on another site its levels may differ.", "The band edges are HSE06's, by our DFT code, 1.5 eV apart. Aligned by the mean electrostatic potential, HSE06's valence-band top lies 0.26 eV below r²SCAN's, and its conduction-band bottom 0.09 eV above r²SCAN's, whose gap is 1.14 eV with the supercell's settings. These values leave out spin–orbit coupling, which narrows the ground state's gap by 0.08 eV. Unless it is said below, a deep level stays put while those edges move, so its depth changes by that edge's shift.", "Only the nearest neighbours are listed, so longer bonds may be left out.", "The remaining notes are on the crystal's structure and ground state.", "r²SCAN puts Cu's and Ag's filled d levels too high, so such a compound's gap is typically 0.6 to 1.1 eV too narrow, and can close."], "caution": "Some of these results are doubtful; see the notes after them.", "values": {"stable_charges": null, "transition_levels": null, "formation_energy_with_fermi_level_at_valence_band_top_eV": null, "formation_energy_with_fermi_level_in_mid_gap_eV": null}, "structure": {"cell": {"a": 7.994, "b": 11.362, "c": 8.059}, "sites": [["Ag", "4a", 0, 0, 0], ["Ca", "8b", 0.25, 0.25, 0.2162], ["Sb", "4a", 0, 0, 0.4883], ["S", "8c", 0, 0.2444, 0.4684], ["S", "8d", 0.2283, 0, 0.6943]], "relaxed_in": "r²SCAN", "starting_structure": "a calculated one from the Alexandria database"}, "ground_state": {"method": "r²SCAN", "program": "our DFT code", "energy_above_hull_meV_per_atom": 13, "magnetic_order": "none"}, "notes_on_the_results": {"notes": ["The defect's levels aren't settled, since at a charge of −1 and −2 the whole cell rearranged. Started from the same rearrangement, the perfect supercell falls by 0.29 eV in PBEsol, so at the search's rough settings the crystal itself isn't stable.", "The study goes on without counting those runs of the defect, so none of the numbers below is settled. That leaves no calculated state at a charge of −1 and −2, though one there may be stable. It may lie far lower, so any formation energy below may be far too high, and any charge beyond those that were calculated is a guess. Started from the distortion around one of the defect's states, the perfect supercell falls by 0.27 eV in PBEsol, and each state's energy may hold a gain of that kind. As the Fermi level rises through the gap, the defect's charge goes from +2 to 0. (+2/0) lies 0.24 eV above the valence-band top and 1.25 eV below the conduction-band bottom. It takes more than one electron at once, but there the charge +1 lies 0.03 eV higher, so near that a negative U isn't shown.", "At a charge of +2, its nearest Sb (at first 2.47 Å away) moves about 0.4 Å outwards, its nearest Ag (at first 2.68 Å away) moves about 0.35 Å outwards, and its 2 nearest Ca (at first 2.85 Å away) move about 0.15 Å outwards. At a charge of 0, one Ag atom nearby moves 1.1 Å towards the site, and then has 2 S at 2.62 to 3.20 Å, 1 Sb at 2.77 Å and 1 Ca at 3.20 Å.", "Formation energy, not settled: 1.80 eV with the Fermi level in mid-gap (1.32 eV at the valence-band top and 1.80 eV at the conduction-band bottom), under the conditions of growth that favour the defect most, with a chemical potential, counted from the element at 0 K, of −0.52 eV for S, in equilibrium with elemental Ag, solid CaS from the Materials Project, solid AgSbS₂ from the Materials Project and solid Ca₂Sb₂S₅ from the Materials Project. Under the conditions that favour it least, it costs 0.52 eV more. These energies put the crystal 13 meV per atom above its competing phases of other formulas, which is within the functional's error, so it is taken as level with them, which narrows the chemical potentials' range or fixes them.", "At a charge of +2 the defect can capture an electron from the conduction-band bottom, which frees 1.22 eV. Its luminescence isn't settled, since its levels aren't, so these numbers are only for information. The atoms then move, by 8.0 amu^½ Å in mass-weighted distance, and give 0.45 eV to phonons, so the emission peaks at 0.77 eV. Of that relaxation, 0.08 eV is the correction for the cell's size, mostly for the ions' polarisation beyond it. The motion and its forces are only those within the cell. By the forces that set off that motion, the phonons' mean energy is 13 meV, and so the Huang–Rhys factor is 36. That makes the band 0.18 eV wide at half its height in the cold, and 0.36 eV at 300 K. The two states' parabolas cross 0.34 eV up, which is the classical barrier to capture without light. Any error in HSE06's gap passes into these energies. This capture is at the level (+2/+1), 0.28 eV above the valence-band top and 1.22 eV below the conduction-band bottom. That isn't among the levels above, since the state at a charge of +1 misses being stable by 0.03 eV where it comes nearest. In that state, with one unpaired electron and 55% of the atoms' spin on one Sb, its nearest Sb (at first 2.47 Å away) moves about 0.2 Å inwards, its nearest Ag (at first 2.68 Å away) moves about 0.25 Å outwards, and its 2 nearest Ca (at first 2.85 Å away) move about 0.1 Å outwards.", "At a charge of −1 and −2 at least one starting structure didn't settle, or rearranged the whole cell, and is left out. That near the valence-band top, and at so high a charge, (+2/0) may not lie in the gap at all, given the error of the correction for the cell's size.", "These further numbers aren't settled. States at a charge of −1 and −2 aren't counted, since the whole cell rearranged. If they are counted, then by r²SCAN's own states, at +2, +1, 0, −1 and −2, (0/−2) lies 0.60 eV above the valence-band top, and the uncounted state at a charge of −1 misses being stable by 0.22 eV. A rearranged cell's energy may include the 0.29 eV that the perfect supercell gains too. The formation energy in mid-gap is then 1.52 eV, under the conditions of growth that favour the defect most."]}, "run_times": {"this_property": ["Our DFT code, r²SCAN single point (8 atoms, 4×4×4 k-mesh): 10 s on 4 vCPUs (Intel Xeon).", "Our DFT code, HSE06 single point with band energies (8 atoms, 75 k-points, bands at 6 k-points): 61 s on 16 vCPUs (AMD EPYC).", "Our DFT code, r²SCAN single point with band energies (8 atoms, 5×5×5 k-mesh, bands at 4 k-points): 12 s on 4 vCPUs (Intel Xeon).", "Our DFT code, r²SCAN DFPT Γ-point phonons, permittivity and Born charges with their ground state (8 atoms, 128 k-points, 432-point k-mesh for the density and further k-points of its own for the field's response): 87 s on 16 vCPUs (AMD EPYC).", "Our DFT code, r²SCAN DFPT Γ-point phonons with their ground state (8 atoms, 576 k-points): 66 s on 16 vCPUs (AMD EPYC).", "pydefect, finite-size charge corrections, 17 runs: 2 to 4 s each on 4 vCPUs, summing to 44 s.", "Its runs, timed or not, include those on the perfect crystal, and any on an element, but not those behind its hull of competing phases."]}}